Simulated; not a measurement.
{"formula": "Cs4CdF6", "space_group": "R-3c", "property": "electric field gradients and quadrupole couplings", "method": {"name": "r²SCAN", "program": "dft", "known_error": "In our tests on 74 crystals, 83 quadrupole couplings of various elements lay typically 10% from the measured ones, and within 25% four times in five, though small ones can be far off."}, "notes": ["The gradients are for atoms at rest. Vzz is the tensor's principal value of largest size. A coupling is the size of eQVzz/h, for the isotope's tabulated quadrupole moment Q (Stone, IAEA, INDC(NDS)-0833, 2021). A site's number counts its element's sites in the structure's order.", "The remaining notes are on the crystal's structure and ground state.", "The gap of a halide in r²SCAN is typically 25 to 35% too narrow, by our tests."], "structure": {"cell": {"a": 11.187, "c": 14.222}, "sites": [["Cs", "6a", 0, 0, 0.25], ["Cs", "18e", 0.3638, 0, 0.25], ["Cd", "6b", 0, 0, 0], ["F", "36f", 0.0192, 0.1733, 0.408]], "relaxed_in": "r²SCAN", "starting_structure": "a calculated one from the Alexandria database"}, "values": {"sites": {"Cs1": {"Vzz_1e21_V_per_m2": -21.6, "asymmetry": 0.0, "Vzz_axis": "along c", "isotope": "133Cs", "quadrupole_coupling_size_MHz": 1.8, "highest_NQR_line_MHz": 0.385}, "Cs2": {"Vzz_1e21_V_per_m2": -9.74, "asymmetry": 0.2, "Vzz_axis": "at 28° to its shortest bond (to F)", "isotope": "133Cs", "quadrupole_coupling_size_MHz": 0.808, "highest_NQR_line_MHz": 0.172}, "Cd": {"Vzz_1e21_V_per_m2": 0.25, "asymmetry": 0.0}, "F": {"Vzz_1e21_V_per_m2": 4.84, "asymmetry": 0.13}}}, "ground_state": {"method": "r²SCAN", "program": "dft", "energy_above_hull_meV_per_atom": 10, "magnetic_order": "none"}, "run_times": {"this_property": ["r²SCAN single point with electric field gradients (22 atoms, 108 k-points): 8 s on 16 vCPUs (Intel Xeon)."]}}